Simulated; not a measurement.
{"formula": "Li3NpHf2S6", "space_group": "C2/m", "property": "band gap", "method": {"name": "HSE06, without phonons or spin–orbit coupling", "program": "dft", "known_error": "In our tests HSE06 left no gap in two magnets that are measured to have one of about 1 eV or more."}, "notes": ["The calculation keeps the crystal's symmetry, so it could miss a gap that needs orbitals or charges to order, or atoms to pair.", "The remaining notes are on the crystal's structure and ground state.", "A partly filled 5f shell has several states in r²SCAN, and a calculation can end in one that is up to 0.1 eV per atom above the lowest, with another gap and another ranking of the magnetic orders. In our tests, r²SCAN's volumes for metals with moments on uranium, plutonium or americium ran from 6% too small to 15% too large.", "The ground state's moments on neptunium are the spins alone, without the orbital moments that spin–orbit coupling brings. The real moments on neptunium, and their order, may be quite different, and in many such metals they vanish.", "DFT can miss strong correlation in the 5f bands of neptunium, so the real states at the Fermi level may be quite different.", "r²SCAN can give a metal moments that are too large, or that the real one lacks, and can choose the wrong order."], "values": {"band_gap_eV": 0.0}, "structure": {"cell": {"a": 6.437, "b": 11.146, "c": 6.568, "beta": 109.18}, "sites": [["Li", "2a", 0, 0, 0], ["Li", "4g", 0, 0.3346, 0], ["Np", "2d", 0, 0.5, 0.5], ["Hf", "4h", 0, 0.1666, 0.5], ["S", "4i", 0.2291, 0, 0.751], ["S", "8j", 0.2393, 0.1777, 0.2516]], "relaxed_in": "r²SCAN", "starting_structure": "a calculated one from the Alexandria database"}, "ground_state": {"method": "r²SCAN", "program": "dft", "energy_above_hull_meV_per_atom": 56, "band_gap_eV": 0.0, "band_gap_with_spin_orbit_eV": 0.0, "magnetic_order": "antiferromagnetic"}, "run_times": {"this_property": ["HSE06 single point with band energies, 2 runs (24 atoms, 40 k-points, bands at 7 k-points, spin-polarised): 20 to 63 min each on 32 vCPUs (Intel Xeon).", "PBEsol+U single point, 3 runs (24 atoms, 8 k-points, spin-polarised): 22 s to 3.1 min each on 4 vCPUs (Intel Xeon), summing to 4.9 min.", "PBEsol+U search for the lowest filling of the orbitals (24 atoms, 8 k-points, spin-polarised, light settings): 12 min on 4 vCPUs (Intel Xeon).", "Together these used 45 vCPU-hours."]}}